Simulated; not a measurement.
{"formula": "EuPd3S4", "space_group": "Pm-3n", "property": "magnetic ordering temperature, exchange couplings and magnons", "method": {"name": "r²SCAN+U (U = 5.4 eV on Eu) linear response, with a classical Monte Carlo", "program": "The DFT code and UppASD 6.0.2"}, "notes": ["The spins are turned slightly, with all the electrons free to relax, and the energy is mapped on E = −Σ J e·e over pairs of unit vectors, so a positive J favours parallel spins.", "The Curie–Weiss temperature is much rougher than an ordering temperature, and can have the wrong sign where couplings compete.", "A coupling's neighbours are the number of such pairs that an atom of its first site has, on average.", "The remaining notes are on the crystal's structure and ground state.", "r²SCAN puts Eu's filled 4f levels too high, which narrows the gap of a compound of divalent Eu or closes it, and its volume can be 5% too small.", "r²SCAN can choose the wrong magnetic order in a metal."], "caution": "Some of these results are doubtful; see the notes after them.", "values": {"curie_temperature_K": 31, "mean_field_temperature_K": 40, "curie_weiss_temperature_K": 40, "model_keeps_the_order": true, "magnon_bandwidth_meV": 5.2, "spin_wave_stiffness_meV_Å2": 17, "exchange_stiffness_pJ_per_m": 0.31, "mean_spins_with_what_they_induce_μB": {"Eu": 6.78}, "chief_couplings": [{"pair": "Eu–Eu", "distance_Å": 5.81, "neighbours": 8, "J_meV": 1.16}, {"pair": "Eu–Eu", "distance_Å": 6.71, "neighbours": 6, "J_meV": 0.17}, {"pair": "Eu–Eu", "distance_Å": 11.12, "neighbours": 24, "J_meV": -0.02}]}, "structure": {"cell": {"a": 6.708}, "sites": [["Eu", "2a", 0, 0, 0], ["Pd", "6c", 0.25, 0, 0.5], ["S", "8e", 0.25, 0.25, 0.25]], "relaxed_in": "r²SCAN", "starting_structure": "a calculated one from the Materials Project"}, "ground_state": {"method": "r²SCAN", "program": "dft", "energy_above_hull_meV_per_atom": 0, "magnetic_order": "ferromagnetic"}, "notes_on_the_results": {"notes": ["Europium's couplings are weak, so they can be sensitive to the PAW data, to the U, and to the orbitals on which that acts, which here are orthogonalised pseudo-atomic ones.", "In this calculation it is a metal.", "All of one atom's couplings add up to: Eu +10.3 meV. The model fades them out between 12 and 24 Å, and each sum is of the faded ones, though the chief couplings are given whole.", "In the model this order is stable against every small turn, so no spiral, canting or other order lies lower.", "The magnons are from linear spin-wave theory without anisotropy. The higher magnons would be broadened by the electrons' spin flips.", "The response is on a k-mesh of 500 points, with a smearing of 0.1 eV.", "A metal's distant couplings converge slowly. In our test on 142 metals of up to 16 atoms, by the force theorem, a k-mesh 1.5 times as fine, with the couplings faded out by 36 Å, changed the mean-field temperature by a median 1%. It changed those stiffnesses and magnon speeds that we would give as values by a median 3%, and one in ten by over 14%, and it reversed the order's stability against small turns in 9 of the metals."]}, "run_times": {"this_property": ["r²SCAN+U single point (16 atoms, 54 k-points, spin-polarised, light settings): 13 s on 4 vCPUs (AMD EPYC).", "r²SCAN+U single point with exchange couplings (16 atoms, 500 k-points, spin-polarised): 12 min on 8 vCPUs (Intel Xeon).", "UppASD, classical Heisenberg Monte Carlo temperature scan with the model's ground state and spin waves (2 spins and 386 couplings per cell, supercells of some thousands of spins): 2.6 min on 2 vCPUs (Intel Xeon).", "Together these used 1.7 vCPU-hours."]}}